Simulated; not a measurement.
{"formula": "Ni3Si2", "space_group": "Pnma", "property": "electric field gradients and quadrupole couplings", "method": {"name": "r²SCAN", "program": "our DFT code", "known_error": "In our tests on 74 crystals, 83 quadrupole couplings of various elements lay typically 10% from the measured ones, and within 25% four times in five, though small ones can be far off."}, "notes": ["The gradients are for atoms at rest. Vzz is the tensor's principal value of largest size. A coupling is the size of eQVzz/h, for the isotope's tabulated quadrupole moment Q (Stone, IAEA, INDC(NDS)-0833, 2021). A site's number counts its element's sites in the structure's order."], "caution": "Some of these results are doubtful; see the notes after them.", "structure": {"cell": {"a": 6.433, "b": 4.818, "c": 7.437}, "sites": [["Ni", "4c", 0.0884, 0.25, 0.1304], ["Ni", "8d", 0.2489, 0.5011, 0.3797], ["Si", "4c", 0.4072, 0.25, 0.637], ["Si", "4c", 0.4385, 0.25, 0.0941]], "relaxed_in": "r²SCAN", "starting_structure": "a guess, made by putting other elements into another crystal's structure, and relaxing or resizing it with learned potentials"}, "values": {"sites": {"Ni1": {"Vzz_1e21_V_per_m2": 1.77, "asymmetry": 0.69, "Vzz_axis": "along b (towards a neighbouring Si)", "isotope": "61Ni", "quadrupole_coupling_size_MHz": 6.92, "highest_NQR_line_MHz": 3.72}, "Ni2": {"Vzz_1e21_V_per_m2": -2.78, "asymmetry": 0.96, "Vzz_axis": "at 48° to its shortest bond (to Si)", "isotope": "61Ni", "quadrupole_coupling_size_MHz": 10.9, "highest_NQR_line_MHz": 6.22}, "Si1": {"Vzz_1e21_V_per_m2": 3.3, "asymmetry": 0.81}, "Si2": {"Vzz_1e21_V_per_m2": -5.84, "asymmetry": 0.44}}}, "ground_state": {"method": "r²SCAN", "program": "our DFT code", "energy_above_hull_meV_per_atom": 41, "magnetic_order": "none"}, "notes_on_the_results": {"notes": ["By Löwdin's projections, Ni1's d orbitals hold 8.90 electrons, and dxy + dx²−y² − (dxz + dyz)/2 − dz² is −0.01, with z along the axis of Vzz; Ni2's d orbitals hold 8.88 electrons, and dxy + dx²−y² − (dxz + dyz)/2 − dz² is +0.02, with z along the axis of Vzz. These counts move charge from anions to cations, so they compare only between sites with like neighbours, and to about 0.03 electron. A positive imbalance makes Vzz more positive, but uneven p orbitals, which aren't counted, often outweigh it.", "The gradient at Ni1 and Ni2 is less sure than the known error says. In our repeats of gradients over 0.3 × 10²¹ V/m² that passed our other checks, our DFT code's and VASP's sizes differed by over a quarter at 17 of 48 sites of Ni and 12 of 44 of Ir, against 4% of all others.", "At Si1 and Si2, a coarser mesh of k-points may change the gradient by up to a quarter, or by 0.04 × 10²¹ V/m² where it is small.", "Where the asymmetry is near 1, Vzz's sign and axis say little.", "The remaining notes are on the crystal's structure and ground state.", "Another structure of this formula, one from the Materials Project in space group Cmcm, lies 38 meV per atom below the crystal."]}, "run_times": {"this_property": ["Our DFT code, r²SCAN single point with electric field gradients, 2 runs (20 atoms): 27 s (400 k-points) and 43 s (756 k-points) on 16 vCPUs (Intel Xeon).", "Our DFT code, r²SCAN single point (20 atoms, 400 k-points): 27 s on 16 vCPUs (Intel Xeon).", "Together these used 26 vCPU-minutes."]}}